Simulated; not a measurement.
{"formula": "AgFeF4", "space_group": "Pmna", "property": "band gap and magnetic moments under pressure", "method": {"name": "r²SCAN+U (U = 2.5 eV on Fe), from cells of slightly less and more volume with the shape and atoms relaxed, at 0 K", "program": "dft", "known_error": "In our tests of r²SCAN on nine mostly stiff crystals without moments, the gap's dE/d ln V was on average 1.0 eV from the measured one and its dE/dP 7 meV per GPa, though a soft crystal's error per GPa can be many times that, and those tests say nothing of a magnet's slopes."}, "notes": ["The remaining notes are on the crystal's structure and ground state.", "In our tests on five chlorides and bromides, the gap in r²SCAN with a U was up to 1.5 eV too narrow. We have tested no fluoride, whose gap may be several eV too narrow.", "r²SCAN+U can choose the wrong magnetic order, or give one to a crystal that really has none."], "caution": "Some of these results are doubtful; see the notes after them.", "values": {"gap_slope_with_pressure_meV_per_GPa": -53.1, "gap_slope_with_log_volume_eV": 3.16, "least_direct_gap_slope_with_log_volume_eV": 3.05, "log_moment_slope_with_log_volume": 0.02, "hydrostatic_bulk_modulus_GPa": 59.6}, "structure": {"cell": {"a": 5.394, "b": 5.821, "c": 5.167}, "sites": [["Ag", "2a", 0, 0, 0], ["Fe", "2c", 0.5, 0.5, 0], ["F", "4g", 0.25, 0.3941, 0.25], ["F", "4h", 0, 0.2029, 0.6435]], "relaxed_in": "r²SCAN+U (U = 2.5 eV on Fe)", "starting_structure": "a calculated one from the Open Quantum Materials Database"}, "ground_state": {"method": "r²SCAN+U", "program": "dft", "energy_above_hull_meV_per_atom": 28, "band_gap_eV": 1.88, "magnetic_order": "antiferromagnetic"}, "notes_on_the_results": {"notes": ["With 2% less and more volume (steps of 0.02 in ln V), and the shape and atoms relaxed, in the same magnetic order, the pressure changes by +1.24 and −1.14 GPa, which is a bulk modulus of 59.6 GPa. Each 1% of volume changes a by 0.54%, b by 0.66% and c by −0.20%.", "The r²SCAN+U gap changes by −63 meV when squeezed and by +63 meV when stretched, so dE/d ln V is 3.16 eV and dE/dP is −53.1 meV per GPa.", "The least direct gap changes by −61 meV when squeezed and by +61 meV when stretched, so its dE/d ln V is 3.05 eV and its dE/dP is −51.2 meV per GPa.", "The integral of the spin density's size, which is 0.80 μB per atom, changes by −0.03% when squeezed and by +0.03% when stretched, so d ln m/d ln V is 0.02.", "A small strain leads to a lower energy, so the structure may be unstable, and these results are for it with its symmetry kept."]}, "run_times": {"this_property": ["r²SCAN+U relaxation in a fixed cell, 6 runs (12 atoms, 240 k-points, spin-polarised): from 12 s (1 step) to 29 s (4 steps) on 16 vCPUs, summing to 1.9 min.", "r²SCAN+U single point with band energies, 3 runs (12 atoms, 240 k-points, spin-polarised): from 12 s (bands at 76 k-points) to 14 s (bands at 74 k-points) on 16 vCPUs (AMD EPYC), summing to 40 s.", "Together these used 41 vCPU-minutes."]}}